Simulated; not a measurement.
{"series": "Fluorite oxides with 4 Cr on cation sites and 2 anion vacancies, in a cell of 32 formula units, stress-free", "what_changes": "the host", "about": "These values are gathered from the members' own records, and the series may have further members that aren't given here. A pair of members is compared in the methods that have both. The methods disagree on it if two put it in opposite orders, each by more than any stated margin, and it's otherwise too close to tell if one is within that margin. Signs are counted likewise. A percentage is null where the mean size is within the margin. Agreement between methods doesn't show that they're right.", "quantities": [{"quantity": "the monoclinic (P2₁/c) phase's energy over the polar phase's, in meV per formula unit", "methods_and_checks": ["DFT, from structures that the learned potential PET-MAD proposed. Each semilocal functional has its own relaxations, and any other method is a single point on those of r²SCAN+rVV10. The nearest checks against measurements follow, for r²SCAN+rVV10. The tetragonal phase's energy over the monoclinic's at 0 K, against the heats of that change in hot HfO2 and ZrO2: 28% too high on 2 values (mark 30%); the change is 98% off. This missed our marks. Whether the dopants with which one lab found a high remanent polarisation (Y, La, Sr, Ba, Nd, Sm and Er) favour polar over monoclinic HfO2, at 6.25%, more than those with a low one (Al, Ga, In, Mg, Co and Ni): 42 of 42 pairs go the right way. This met our marks. The order within either group wasn't tested. Which way HfO2's phases move with more Y, Sr, Ba, Mg or Ce, against experiment: 5 of 6 go the right way. This met our marks. The wrong one is Mg's."], "members": [{"member": "Hf0.5Zr0.5O2", "r²SCAN": -58.7, "PBEsol": -58.6, "LDA": -49.6, "HSE06": -66.1}, {"member": "HfO2", "r²SCAN": -66.2, "PBEsol": -63.4, "LDA": -52.5, "HSE06": -75.4}, {"member": "ZrO2", "r²SCAN": -55.6, "PBEsol": -56.1, "LDA": -45.7, "HSE06": -63.1}]}, {"quantity": "the tetragonal (P4₂/nmc) phase's energy over the polar phase's, in meV per formula unit", "methods_and_checks": ["DFT, from structures that the learned potential PET-MAD proposed. Each semilocal functional has its own relaxations, and any other method is a single point on those of r²SCAN+rVV10. The nearest checks against measurements follow, for r²SCAN+rVV10. The tetragonal phase's energy over the monoclinic's at 0 K, against the heats of that change in hot HfO2 and ZrO2: 28% too high on 2 values (mark 30%); the change is 98% off. This missed our marks. Whether the dopants with which one lab found a high remanent polarisation (Y, La, Sr, Ba, Nd, Sm and Er) favour polar over monoclinic HfO2, at 6.25%, more than those with a low one (Al, Ga, In, Mg, Co and Ni): 42 of 42 pairs go the right way. This met our marks. The order within either group wasn't tested. Which way HfO2's phases move with more Y, Sr, Ba, Mg or Ce, against experiment: 5 of 6 go the right way. This met our marks. The wrong one is Mg's."], "members": [{"member": "Hf0.5Zr0.5O2", "note": "A cell that was begun as the Pbcn phase ended nearest to the tetragonal one, 19.5 meV per formula unit lower in r²SCAN+rVV10, and isn't counted. Its own record lists a doubt. The cell that is listed as tetragonal is so only on average. It has distorted with the cell's own period, and only 57% of the Hf and Zr that could have eight bonds keep them. An undistorted tetragonal phase would lie higher.", "r²SCAN": 20.6, "PBEsol": 13.8, "LDA": 4.0, "HSE06": 18.3}, {"member": "HfO2", "note": "Its own record lists a doubt. The cell that is listed as tetragonal is so only on average. It has distorted with the cell's own period, and only 38% of the Hf and Zr that could have eight bonds keep them. An undistorted tetragonal phase would lie higher.", "r²SCAN": 1.8, "PBEsol": 0.8, "LDA": -3.4, "HSE06": 3.3}, {"member": "ZrO2", "note": "Its own record lists a doubt. The cell that is listed as tetragonal is so only on average. It has distorted with the cell's own period, and only 43% of the Hf and Zr that could have eight bonds keep them. An undistorted tetragonal phase would lie higher.", "r²SCAN": -16.1, "PBEsol": -19.5, "LDA": -28.9, "HSE06": -12.5}]}, {"quantity": "the polar phase's gap, in eV", "methods_and_checks": ["DFT, from structures that the learned potential PET-MAD proposed. Each semilocal functional has its own relaxations, and any other method is a single point on those of r²SCAN+rVV10. The gap counts a defect's level. The nearest checks against measurements follow. The HSE06 gap, against a film of Hf0.5Zr0.5O2: 6% too high on 1 value (mark 10%). This met our marks."], "members": [{"member": "Hf0.5Zr0.5O2", "r²SCAN+rVV10": 2.13, "r²SCAN": 2.17, "PBEsol": 1.11, "LDA": 0.91, "HSE06": 3.94}, {"member": "HfO2", "r²SCAN+rVV10": 2.07, "r²SCAN": 2.05, "PBEsol": 1.04, "LDA": 0.93, "HSE06": 3.97}, {"member": "ZrO2", "r²SCAN+rVV10": 1.97, "r²SCAN": 1.96, "PBEsol": 0.98, "LDA": 0.86, "HSE06": 3.84}], "agreement": {"margin": 0.03, "all methods": {"on_each_member's_sign": {"agree": 3, "disagree": 0}, "on_each_pair's_order": {"agree": 2, "disagree": 0, "too_close_to_tell": 1}}, "r²SCAN against r²SCAN+rVV10": {"on_each_member's_sign": {"agree": 3, "disagree": 0}, "on_each_pair's_order": {"agree": 3, "disagree": 0}, "mean_difference": 0.00333, "mean_absolute_difference_as_percent_of_the_mean_size": 1.1, "mean_absolute_difference_in_changes_between_members_as_percent_of_their_mean_size": 37.5}, "PBEsol against r²SCAN+rVV10": {"on_each_member's_sign": {"agree": 3, "disagree": 0}, "on_each_pair's_order": {"agree": 3, "disagree": 0}, "mean_difference": -1.01, "mean_absolute_difference_as_percent_of_the_mean_size": 49.3, "mean_absolute_difference_in_changes_between_members_as_percent_of_their_mean_size": 25.0}, "LDA against r²SCAN+rVV10": {"on_each_member's_sign": {"agree": 3, "disagree": 0}, "on_each_pair's_order": {"agree": 2, "disagree": 0, "too_close_to_tell": 1}, "mean_difference": -1.16, "mean_absolute_difference_as_percent_of_the_mean_size": 56.2, "mean_absolute_difference_in_changes_between_members_as_percent_of_their_mean_size": 68.7}, "HSE06 against r²SCAN+rVV10": {"on_each_member's_sign": {"agree": 3, "disagree": 0}, "on_each_pair's_order": {"agree": 2, "disagree": 0, "too_close_to_tell": 1}, "mean_difference": 1.86, "mean_absolute_difference_as_percent_of_the_mean_size": 90.4, "mean_absolute_difference_in_changes_between_members_as_percent_of_their_mean_size": 56.3}}}, {"quantity": "the barrier to uniform reversal by the tetragonal structure, in meV per formula unit", "methods_and_checks": ["DFT, from structures that the learned potential PET-MAD proposed. Each semilocal functional has its own relaxations, and any other method is a single point on those of r²SCAN+rVV10. A barrier is its top over the starting state, so it leaves out the larger climb from any lower structure on the way. Barriers have no measured values. The nearest checks against measurements follow, for r²SCAN+rVV10. The steepest slope of a uniform reversal's energy against its polarisation, on the route where it's least, against the coercive fields along c of (111) HfO2 films with Ce, Y or Zr: 7.7 times as large on 5 values (mark 50%). This missed our marks. Films switch by nuclei and moving walls."], "members": [{"member": "Hf0.5Zr0.5O2", "note": "No value, for a reason that its own record gives."}, {"member": "HfO2", "r²SCAN+rVV10": 105.6, "r²SCAN": 102.8, "PBEsol": 102.0, "LDA": 107.4, "HSE06": 101.0}, {"member": "ZrO2", "r²SCAN+rVV10": 82.0, "r²SCAN": 80.5, "PBEsol": 81.3, "LDA": 84.7, "HSE06": 81.0}], "agreement": {"margin": 2.0, "all methods": {"on_each_member's_sign": {"agree": 2, "disagree": 0}, "on_each_pair's_order": {"agree": 1, "disagree": 0}}, "r²SCAN against r²SCAN+rVV10": {"on_each_member's_sign": {"agree": 2, "disagree": 0}, "on_each_pair's_order": {"agree": 1, "disagree": 0}, "mean_difference": -2.15, "mean_absolute_difference_as_percent_of_the_mean_size": 2.3, "mean_absolute_difference_in_changes_between_members_as_percent_of_their_mean_size": 5.5}, "PBEsol against r²SCAN+rVV10": {"on_each_member's_sign": {"agree": 2, "disagree": 0}, "on_each_pair's_order": {"agree": 1, "disagree": 0}, "mean_difference": -2.15, "mean_absolute_difference_as_percent_of_the_mean_size": 2.3, "mean_absolute_difference_in_changes_between_members_as_percent_of_their_mean_size": 12.3}, "LDA against r²SCAN+rVV10": {"on_each_member's_sign": {"agree": 2, "disagree": 0}, "on_each_pair's_order": {"agree": 1, "disagree": 0}, "mean_difference": 2.25, "mean_absolute_difference_as_percent_of_the_mean_size": 2.4, "mean_absolute_difference_in_changes_between_members_as_percent_of_their_mean_size": 3.8}, "HSE06 against r²SCAN+rVV10": {"on_each_member's_sign": {"agree": 2, "disagree": 0}, "on_each_pair's_order": {"agree": 1, "disagree": 0}, "mean_difference": -2.8, "mean_absolute_difference_as_percent_of_the_mean_size": 3.0, "mean_absolute_difference_in_changes_between_members_as_percent_of_their_mean_size": 15.3}}}, {"quantity": "the barrier to uniform reversal across the cation planes, in meV per formula unit", "methods_and_checks": ["DFT, from structures that the learned potential PET-MAD proposed. Each semilocal functional has its own relaxations, and any other method is a single point on those of r²SCAN+rVV10. A barrier is its top over the starting state, so it leaves out the larger climb from any lower structure on the way. Barriers have no measured values. The nearest checks against measurements follow, for r²SCAN+rVV10. The steepest slope of a uniform reversal's energy against its polarisation, on the route where it's least, against the coercive fields along c of (111) HfO2 films with Ce, Y or Zr: 7.7 times as large on 5 values (mark 50%). This missed our marks. Films switch by nuclei and moving walls."], "members": [{"member": "Hf0.5Zr0.5O2", "r²SCAN+rVV10": 179.8, "r²SCAN": 195.7, "PBEsol": 176.3, "LDA": 168.2, "HSE06": 214.5}, {"member": "HfO2", "note": "Its own record lists a doubt. On the route across the cation planes, in r²SCAN+rVV10, r²SCAN, PBEsol and LDA, an atom ends on another site than its own, as when it fills a vacancy. That hop is part of the route's energies and of the charge that it moves.", "r²SCAN+rVV10": 169.0, "r²SCAN": 172.8, "PBEsol": 161.2, "LDA": 165.4, "HSE06": 183.5}, {"member": "ZrO2", "note": "Its own record lists a doubt. On the route across the cation planes, in r²SCAN+rVV10, r²SCAN, PBEsol and LDA, an atom ends on another site than its own, as when it fills a vacancy. That hop is part of the route's energies and of the charge that it moves.", "r²SCAN+rVV10": 149.1, "r²SCAN": 152.1, "PBEsol": 142.7, "LDA": 149.0, "HSE06": 165.4}], "agreement": {"margin": 2.0, "all methods": {"on_each_member's_sign": {"agree": 3, "disagree": 0}, "on_each_pair's_order": {"agree": 3, "disagree": 0}}, "r²SCAN against r²SCAN+rVV10": {"on_each_member's_sign": {"agree": 3, "disagree": 0}, "on_each_pair's_order": {"agree": 3, "disagree": 0}, "mean_difference": 7.57, "mean_absolute_difference_as_percent_of_the_mean_size": 4.6, "mean_absolute_difference_in_changes_between_members_as_percent_of_their_mean_size": 42.0}, "PBEsol against r²SCAN+rVV10": {"on_each_member's_sign": {"agree": 3, "disagree": 0}, "on_each_pair's_order": {"agree": 3, "disagree": 0}, "mean_difference": -5.9, "mean_absolute_difference_as_percent_of_the_mean_size": 3.6, "mean_absolute_difference_in_changes_between_members_as_percent_of_their_mean_size": 14.0}, "LDA against r²SCAN+rVV10": {"on_each_member's_sign": {"agree": 3, "disagree": 0}, "on_each_pair's_order": {"agree": 3, "disagree": 0}, "mean_difference": -5.1, "mean_absolute_difference_as_percent_of_the_mean_size": 3.1, "mean_absolute_difference_in_changes_between_members_as_percent_of_their_mean_size": 37.5}, "HSE06 against r²SCAN+rVV10": {"on_each_member's_sign": {"agree": 3, "disagree": 0}, "on_each_pair's_order": {"agree": 3, "disagree": 0}, "mean_difference": 21.8, "mean_absolute_difference_as_percent_of_the_mean_size": 13.2, "mean_absolute_difference_in_changes_between_members_as_percent_of_their_mean_size": 65.8}}}, {"quantity": "the barrier on the lowest free path found, in meV per formula unit", "methods_and_checks": ["DFT, from structures that the learned potential PET-MAD proposed. Each semilocal functional has its own relaxations, and any other method is a single point on those of r²SCAN+rVV10. A barrier is its top over the starting state, so it leaves out the larger climb from any lower structure on the way. On a free path the rows of atoms needn't reverse in step, so its barrier depends on the cell's size. The main method is r²SCAN+rVV10. The other methods have only the saddle that is highest in the main one. Barriers have no measured values. The nearest checks against measurements follow, for r²SCAN+rVV10. The steepest slope of a uniform reversal's energy against its polarisation, on the route where it's least, against the coercive fields along c of (111) HfO2 films with Ce, Y or Zr: 7.7 times as large on 5 values (mark 50%). This missed our marks. Films switch by nuclei and moving walls."], "members": [{"member": "Hf0.5Zr0.5O2", "note": "Its own record lists a doubt. In PET-MAD the free path passes through a structure 26 meV per formula unit below both polar states. The barrier that is given counts from the start, and the climb out of that structure is larger. r²SCAN+rVV10 found no saddle near the free path's top, which was only relaxed across PET-MAD's path, and wasn't relaxed in other functionals. The free path's top lies at -0.56 eV a cell in PET-MAD and 0.33 in r²SCAN+rVV10, where an atom has moved 0.31 Å from the path. So the search is a poor guide here, and it wasn't tested that this saddle still joins the two states.", "HSE06": 8.0}, {"member": "HfO2", "note": "Its own record lists a doubt. r²SCAN+rVV10 found no saddle near the free path's top, which was only relaxed across PET-MAD's path, and wasn't relaxed in other functionals. The free path's top lies at 0.71 eV a cell in PET-MAD and 1.89 in r²SCAN+rVV10, where an atom has moved 0.35 Å from the path. So the search is a poor guide here, and it wasn't tested that this saddle still joins the two states.", "HSE06": 55.5}, {"member": "ZrO2", "note": "Its own record lists a doubt. r²SCAN+rVV10 found no saddle near the free path's top, which was only relaxed across PET-MAD's path, and wasn't relaxed in other functionals. The free path's top lies at 0.73 eV a cell in PET-MAD and 1.41 in r²SCAN+rVV10, where an atom has moved 0.41 Å from the path. So the search is a poor guide here, and it wasn't tested that this saddle still joins the two states."}]}, {"quantity": "the polarisation that reverses by the tetragonal structure, in μC/cm²", "methods_and_checks": ["DFT, from structures that the learned potential PET-MAD proposed. Each semilocal functional has its own relaxations, and any other method is a single point on those of r²SCAN+rVV10. The nearest checks against measurements follow, for r²SCAN+rVV10. The polarisation by the tetragonal route, against spontaneous ones inferred from Y-doped HfO2 films: 12% off on 3 values (mark 20%). This met our marks. That polarisation, against √3 times the remanent one of (111) HfO2 films with Ce, Y or Zr: 2.1 times as large on 5 values (mark 20%); the changes are 46% off; 2 of 2 go the right way. This missed our marks. A remanent value counts only the part of a film that is polar and switches."], "members": [{"member": "Hf0.5Zr0.5O2", "r²SCAN+rVV10": 43.3, "r²SCAN": 40.2, "PBEsol": 43.4}, {"member": "HfO2", "r²SCAN+rVV10": 40.5, "r²SCAN": 38.0, "PBEsol": 40.4, "LDA": 44.0}, {"member": "ZrO2", "r²SCAN+rVV10": 38.3, "r²SCAN": 36.2, "PBEsol": 39.2, "LDA": 41.6}], "agreement": {"margin": 0.3, "all methods": {"on_each_member's_sign": {"agree": 3, "disagree": 0}, "on_each_pair's_order": {"agree": 3, "disagree": 0}}, "r²SCAN against r²SCAN+rVV10": {"on_each_member's_sign": {"agree": 3, "disagree": 0}, "on_each_pair's_order": {"agree": 3, "disagree": 0}, "mean_difference": -2.57, "mean_absolute_difference_as_percent_of_the_mean_size": 6.3, "mean_absolute_difference_in_changes_between_members_as_percent_of_their_mean_size": 20.0}, "PBEsol against r²SCAN+rVV10": {"on_each_member's_sign": {"agree": 3, "disagree": 0}, "on_each_pair's_order": {"agree": 3, "disagree": 0}, "mean_difference": 0.3, "mean_absolute_difference_as_percent_of_the_mean_size": 0.9, "mean_absolute_difference_in_changes_between_members_as_percent_of_their_mean_size": 20.0}, "LDA against r²SCAN+rVV10": {"on_each_member's_sign": {"agree": 2, "disagree": 0}, "on_each_pair's_order": {"agree": 1, "disagree": 0}, "mean_difference": 3.4, "mean_absolute_difference_as_percent_of_the_mean_size": 8.6, "mean_absolute_difference_in_changes_between_members_as_percent_of_their_mean_size": 9.1}}}, {"quantity": "the polarisation that reverses across the cation planes, in μC/cm²", "methods_and_checks": ["DFT, from structures that the learned potential PET-MAD proposed. Each semilocal functional has its own relaxations, and any other method is a single point on those of r²SCAN+rVV10. The nearest checks against measurements follow, for r²SCAN+rVV10. The polarisation by the tetragonal route, against spontaneous ones inferred from Y-doped HfO2 films: 12% off on 3 values (mark 20%). This met our marks. That polarisation, against √3 times the remanent one of (111) HfO2 films with Ce, Y or Zr: 2.1 times as large on 5 values (mark 20%); the changes are 46% off; 2 of 2 go the right way. This missed our marks. A remanent value counts only the part of a film that is polar and switches."], "members": [{"member": "Hf0.5Zr0.5O2", "r²SCAN+rVV10": 77.8, "r²SCAN": 79.2, "PBEsol": 78.0, "LDA": 78.0}, {"member": "HfO2", "note": "Its own record lists a doubt. On the route across the cation planes, in r²SCAN+rVV10, r²SCAN, PBEsol and LDA, an atom ends on another site than its own, as when it fills a vacancy. That hop is part of the route's energies and of the charge that it moves.", "r²SCAN+rVV10": 74.9, "r²SCAN": 75.7, "PBEsol": 74.9, "LDA": 75.1}, {"member": "ZrO2", "note": "Its own record lists a doubt. On the route across the cation planes, in r²SCAN+rVV10, r²SCAN, PBEsol and LDA, an atom ends on another site than its own, as when it fills a vacancy. That hop is part of the route's energies and of the charge that it moves.", "r²SCAN+rVV10": 75.0, "r²SCAN": 75.9, "PBEsol": 74.9, "LDA": 75.7}], "agreement": {"margin": 0.3, "all methods": {"on_each_member's_sign": {"agree": 3, "disagree": 0}, "on_each_pair's_order": {"agree": 2, "disagree": 0, "too_close_to_tell": 1}}, "r²SCAN against r²SCAN+rVV10": {"on_each_member's_sign": {"agree": 3, "disagree": 0}, "on_each_pair's_order": {"agree": 2, "disagree": 0, "too_close_to_tell": 1}, "mean_difference": 1.03, "mean_absolute_difference_as_percent_of_the_mean_size": 1.4, "mean_absolute_difference_in_changes_between_members_as_percent_of_their_mean_size": 20.7}, "PBEsol against r²SCAN+rVV10": {"on_each_member's_sign": {"agree": 3, "disagree": 0}, "on_each_pair's_order": {"agree": 2, "disagree": 0, "too_close_to_tell": 1}, "mean_difference": 0.0333, "mean_absolute_difference_as_percent_of_the_mean_size": 0.1, "mean_absolute_difference_in_changes_between_members_as_percent_of_their_mean_size": 10.3}, "LDA against r²SCAN+rVV10": {"on_each_member's_sign": {"agree": 3, "disagree": 0}, "on_each_pair's_order": {"agree": 2, "disagree": 0, "too_close_to_tell": 1}, "mean_difference": 0.367, "mean_absolute_difference_as_percent_of_the_mean_size": 0.5, "mean_absolute_difference_in_changes_between_members_as_percent_of_their_mean_size": 17.2}}}]}